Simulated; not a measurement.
{"formula": "C22H32CuF2N4O6", "space_group": "P-1", "property": "relaxed structure and formation energy", "method": {"name": "r²SCAN+rVV10", "program": "dft", "known_error": "On molecular and organic crystals with hydrogen in our tests, none with a Hubbard U, it put 14 formation energies 0.1 eV per atom below their measured enthalpies, and made volumes 5% too small, on average. Its competing phases and elements may have used any of our builds. Put on one zero, their energies agreed within 0.13 meV per atom in nine of ten, but about one magnetic run in fifty ended in another state."}, "notes": ["The hull is built from a list of measured and predicted phases of these elements, in the same method. Most of those were relaxed by a learned potential and then loosely by DFT, which in a few left the potential's cell as it was.", "In our tests the cohesive energies of 22 transition metals missed by 0.4 eV per atom on average, and a compound carries its elements' errors in proportion.", "The formation energy leaves out zero-point energy, which matters with so much hydrogen, and in our tests those of compounds rich in N–H bonds lay 0.06 to 0.19 eV per atom below their measured enthalpies.", "The cohesive energy is relative to free atoms, and not to free molecules.", "An organic compound can lie far above the hull and still keep, since its bonds change only over high barriers.", "The groups are judged by their atoms' distances, and leave out bonds to metals.", "A label such as N1 counts that element's sites, in the structure's order.", "The formation energy is relative to N₂ molecules, H₂ molecules, fcc Cu, graphite, O₂ molecules and F₂ molecules.", "Our list of phases has no other structure of this formula, so none was compared.", "r²SCAN binds monovalent Cu in oxides too weakly against divalent Cu and the metal, by about 0.1 eV for each Cu atom in our test against measurement. So it makes Cu₂O unstable against CuO and Cu, though the real one is stable.", "Without a U, the gap in r²SCAN+rVV10 of a compound with moments on an open d shell can be several times too narrow.", "r²SCAN+rVV10 can choose the wrong magnetic order, or give one to a crystal that really has none."], "caution": "Some of these results are doubtful; see the notes after them.", "values": {"formation_energy_eV_per_atom": -0.349, "energy_above_hull_meV_per_atom": 185, "cohesive_energy_eV_per_atom": 4.63, "band_gap_eV": 1.78, "gap_is_direct": false, "least_direct_gap_eV": 2.13, "density_g_per_cm3": 1.64, "volume_Å3_per_atom": 8.29, "magnetic_order": "ferromagnetic", "kind_of_order_is_decided_in_this_method": false, "net_moment_μB_per_formula_unit": 1.0, "covalent_groups_of_non_metals_per_formula_unit": {"C4H12N2O": 2, "C7H4FO2": 2}, "dimensions_of_bonding": 0, "is_polar": false, "nearest_neighbours_Å": {"H–O": 1.0, "N–H": 1.02, "H–C": 1.08, "C–O": 1.26, "C–F": 1.35, "C–C": 1.38, "N–Cu": 2.01}, "neighbours": {"N1": "1 H at 1.02 Å, 2 C at 1.48 Å (C–N–C 116°) and 1 Cu at 2.04 Å", "N2": "2 H at 1.02 and 1.03 Å (106° apart), 1 C at 1.48 Å and 1 Cu at 2.01 Å (C–N–Cu 109°)", "H1, H2, H3, H5, H6, H7, H8, H12, H13, H14, H15 and H16": "1 C at 1.08 to 1.10 Å", "H4": "1 O at 1.00 Å, facing 1 O at 1.61 Å (O–H···O 173°)", "H9 and H11": "1 N at 1.02 to 1.03 Å, facing 1 O at 1.95 to 1.98 Å (N–H···O 150 to 163°)", "H10": "1 N at 1.02 Å, facing 1 O at 2.05 Å (N–H···O 149°)", "Cu": "4 N (2 at 2.01 and 2 at 2.04 Å) and 2 O at 2.45 Å [CuN₄O₂ octahedron, uneven bonds, angles 79 to 101°]", "C1, C2 and C7": "2 H at 1.09 to 1.10 Å (107 to 108° apart), 1 N at 1.48 Å and 1 C at 1.52 Å (N–C–C 108 to 113°)", "C3, C6, C8 and C11": "1 H at 1.08 Å and 2 C at 1.38 to 1.40 Å (C–C–C 118 to 121°)", "C4": "1 F at 1.35 Å and 2 C at 1.38 Å", "C5": "2 H at 1.09 and 1.10 Å (107° apart), 1 O at 1.42 Å and 1 C at 1.52 Å (O–C–C 112°)", "C9": "2 O at 1.26 and 1.27 Å (125° apart) and 1 C at 1.50 Å", "C10": "3 C (1 at 1.39, 1 at 1.40 and 1 at 1.50 Å)", "O1": "1 H at 1.00 Å, 1 C at 1.42 Å and 1 Cu at 2.45 Å (C–O–Cu 105°)", "O2 and O3": "1 C at 1.26 to 1.27 Å", "F": "1 C at 1.35 Å"}, "lowest_mixture_of_other_formulas": [{"formula": "C", "share_of_atoms": 0.306}, {"formula": "NH3·H2O", "space_group": "Pbca", "share_of_atoms": 0.209, "formation_energy_eV_per_atom": -0.675}, {"formula": "H2O", "space_group": "R-3", "share_of_atoms": 0.179, "formation_energy_eV_per_atom": -1.067, "structure_is_from": "the Materials Project"}, {"formula": "NH4F", "space_group": "P-43m", "share_of_atoms": 0.179, "formation_energy_eV_per_atom": -0.962, "structure_is_from": "our own calculations"}, {"formula": "CH4", "space_group": "I-43m", "share_of_atoms": 0.112, "formation_energy_eV_per_atom": -0.258, "structure_is_from": "the Materials Project"}, {"formula": "Cu", "share_of_atoms": 0.015}], "energy_above_that_mixture_meV_per_atom": 185}, "structure": {"cell": {"a": 7.002, "b": 7.154, "c": 11.942, "alpha": 103.54, "beta": 100.63, "gamma": 100.42}, "sites": [["N", "2i", 0.2073, 0.1756, 0.1474], ["N", "2i", 0.1997, 0.8725, 0.9298], ["H", "2i", -0.0264, 0.7795, 0.3738], ["H", "2i", 0.0538, 0.1394, 0.2772], ["H", "2i", 0.0583, 0.5709, 0.8608], ["H", "2i", 0.1788, 0.2577, 0.871], ["H", "2i", 0.1705, 0.531, 0.0816], ["H", "2i", 0.1888, 0.3862, 0.3026], ["H", "2i", 0.1667, 0.8357, 0.2263], ["H", "2i", 0.1866, 0.6665, 0.7658], ["H", "2i", 0.289, 0.0845, 0.1774], ["H", "2i", 0.2845, 0.833, 0.9956], ["H", "2i", 0.2974, 0.9681, 0.9027], ["H", "2i", 0.3143, 0.2543, 0.5605], ["H", "2i", 0.3639, 0.5205, 0.0075], ["H", "2i", 0.4465, 0.4319, 0.1973], ["H", "2i", 0.4443, 0.2419, 0.0716], ["H", "2i", 0.4927, 0.6916, 0.5904], ["Cu", "1a", 0, 0, 0], ["C", "2i", 0.0957, 0.2545, 0.2342], ["C", "2i", 0.0932, 0.6999, 0.8282], ["C", "2i", 0.1302, 0.7761, 0.3892], ["C", "2i", 0.2265, 0.7356, 0.4895], ["C", "2i", 0.2483, 0.4298, 0.0355], ["C", "2i", 0.2399, 0.8092, 0.3072], ["C", "2i", 0.3498, 0.3235, 0.1169], ["C", "2i", 0.4247, 0.724, 0.5102], ["C", "2i", 0.4449, 0.1647, 0.7663], ["C", "2i", 0.4401, 0.7999, 0.3244], ["C", "2i", 0.4693, 0.2451, 0.5739], ["O", "2i", 0.1076, 0.2945, 0.9355], ["O", "2i", 0.2837, 0.2206, 0.7617], ["O", "2i", 0.4827, 0.9167, 0.1578], ["F", "2i", 0.1224, 0.7049, 0.5707]], "relaxed_in": "r²SCAN+rVV10", "before_relaxation": {"source": "a measured one from the Crystallography Open Database", "space_group": "P-1", "cell": {"a": 7.094, "b": 7.353, "c": 12.139, "alpha": 102.68, "beta": 100.27, "gamma": 99.53}, "sites": [["N", "2i", 0.1979, 0.1662, 0.1453], ["N", "2i", 0.1986, 0.8775, 0.9306], ["H", "2i", 0.0065, 0.7686, 0.374], ["H", "2i", 0.0114, 0.1351, 0.248], ["H", "2i", 0.0694, 0.5992, 0.8562], ["H", "2i", 0.157, 0.254, 0.885], ["H", "2i", 0.1728, 0.4985, 0.0775], ["H", "2i", 0.1778, 0.3196, 0.2989], ["H", "2i", 0.1805, 0.8235, 0.2338], ["H", "2i", 0.1858, 0.6933, 0.7769], ["H", "2i", 0.2661, 0.0885, 0.1749], ["H", "2i", 0.2732, 0.8368, 0.9844], ["H", "2i", 0.2776, 0.9639, 0.9077], ["H", "2i", 0.3258, 0.243, 0.5672], ["H", "2i", 0.3398, 0.4923, 0.0104], ["H", "2i", 0.4154, 0.3999, 0.1858], ["H", "2i", 0.4288, 0.246, 0.079], ["H", "2i", 0.4994, 0.7078, 0.5758], ["Cu", "1a", 0, 0, 0], ["C", "2i", 0.0875, 0.2407, 0.2299], ["C", "2i", 0.1002, 0.7141, 0.8303], ["C", "2i", 0.1439, 0.7681, 0.3861], ["C", "2i", 0.2412, 0.739, 0.4858], ["C", "2i", 0.2419, 0.4153, 0.0358], ["C", "2i", 0.2463, 0.7984, 0.3034], ["C", "2i", 0.34, 0.3095, 0.1159], ["C", "2i", 0.4359, 0.733, 0.5057], ["C", "2i", 0.4445, 0.173, 0.7719], ["C", "2i", 0.4447, 0.7944, 0.3193], ["C", "2i", 0.4625, 0.2396, 0.5791], ["O", "2i", 0.1077, 0.2872, 0.9383], ["O", "2i", 0.2861, 0.2258, 0.7681], ["O", "2i", 0.4804, 0.9027, 0.1529], ["F", "2i", 0.1423, 0.7099, 0.5684]]}}, "measured": ["The calculation began from the structure of COD 2204002 (Qu et al., Acta Crystallographica E, 2004, doi:10.1107/S1600536804018227)."], "notes_on_the_results": {"notes": ["DFT reaches this structure both by itself and after a learned potential has taken the relaxation's first steps. No distortion of lower symmetry was looked for, except any that an order of spins or orbitals brings, so the crystal may be unstable against one.", "Its volume ends 6% smaller than in the measured structure from which it began. The calculation leaves out thermal and zero-point expansion.", "The strongest bonds, judged by their lengths, form separate CuC₈O₂N₄H₂₄ and C₇H₄O₂F groups, and the shortest contact between those is H–O at 1.61 Å. Between atoms other than H it is O–O at 2.60 Å.", "The NH₄F in the mixture lies 11 meV per atom below a measured form, which is in space group P6_3mc (COD 2107259).", "The magnetic order is undecided, since the lowest states are too close to rank with confidence. The spins lie 7.0 Å or more apart and hardly couple, so they would be paramagnetic at all but the lowest temperatures.", "The band gap runs from the top of the valence bands at the zone-boundary point k = (0, 0.5, −0.5) in the majority spin to the bottom of the conduction bands at the zone-boundary point k = (0.5, 0, −0.5) in the other. The least direct gap within one spin lies at the zone-boundary point k = (0.5, 0, −0.5). Here k is in the reciprocal axes of the conventional cell."]}, "run_times": {"relaxation_and_ground_state": ["The learned potential PET-MAD, first guess at the structure, which DFT may not use (67 atoms): 52 s on 4 vCPUs (AMD EPYC).", "r²SCAN+rVV10 single point, 17 runs: from 7 s (67 atoms, 18 k-points, spin-polarised, light settings) to 25 s (67 atoms, 18 k-points, spin-polarised) on 16 vCPUs, summing to 3.4 min.", "r²SCAN+rVV10 relaxation, 5 runs (spin-polarised): from 31 s (67 atoms, 18 k-points, 11 steps) to 74 s (67 atoms, 80 k-points, 2 steps) on 16 vCPUs, summing to 3.8 min.", "r²SCAN+rVV10 single point with band energies, 2 runs (67 atoms, 80 k-points, spin-polarised): 49 s (bands at 81 k-points) and 75 s (bands at 45 k-points) on 16 vCPUs.", "Together these used 2.5 vCPU-hours."]}}